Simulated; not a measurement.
{"formula": "WRh2Ir", "space_group": "Amm2", "property": "Mössbauer parameters", "of": {"nucleus": "193Ir"}, "method": {"name": "r²SCAN", "program": "dft", "known_error": "These runs use's own PAW data, which differ from the ground state's."}, "notes": ["Spin–orbit coupling is left out, which can move the gradients at and beside W and Ir. In our tests it moved some heavy elements' by next to nothing, and Bi's in Bi₂Se₃ by over half.", "Where the asymmetry is near 1, the signs and Vzz's axis say little."], "structure": {"cell": {"a": 4.36, "b": 5.487, "c": 9.479}, "sites": [["W", "2a", 0, 0, 0], ["W", "2b", 0.5, 0, 0.332], ["Rh", "2a", 0, 0, 0.5004], ["Rh", "2b", 0.5, 0, 0.8328], ["Rh", "4d", 0, 0.2495, 0.251], ["Ir", "4e", 0.5, 0.2487, 0.5829]], "relaxed_in": "r²SCAN", "starting_structure": "a calculated one from the Open Quantum Materials Database"}, "values": {"sites": {"Ir": {"isomer_shift_mm_per_s": 0.78, "quadrupole_splitting_mm_per_s": 0.91, "Vzz_1e21_V_per_m2": 5.19, "asymmetry": 0.96, "Vzz_axis": "at 69° to its shortest bond (to Rh)"}}}, "ground_state": {"method": "r²SCAN", "program": "dft", "energy_above_hull_meV_per_atom": 0, "magnetic_order": "none"}, "notes_on_the_results": {"notes": ["The parameters are for atoms at rest. Velocities are for the γ ray of 73 keV. The splitting has the sign of eQVzz, for the ground level's tabulated quadrupole moment Q of +751 mb (Stone, IAEA, INDC(NDS)-0833, 2021).", "By Löwdin's projections in the DFT code, Ir's d orbitals hold 7.86 electrons, and dxy + dx²−y² − (dxz + dyz)/2 − dz² is −0.01, with z along the axis of Vzz. These counts move charge from anions to cations, so they compare only between sites with like neighbours, and to about 0.03 electron. A positive imbalance makes Vzz more positive, but uneven p orbitals, which aren't counted, often outweigh it.", "The isomer shift is against Ir metal, from the density at the nucleus by a straight line that is fitted to the measured shifts of 7 sites. So few sites make the known error itself unsure, and five of them are complex ions, which we calculated in salts of our own choice."]}, "run_times": {"this_property": ["r²SCAN single point with electric field gradients (8 atoms, 3,744 k-points): 1.9 min on 4 vCPUs (Intel Xeon).", "r²SCAN single point with electric field gradients on a coarser k-mesh as a check (8 atoms, 1,728 k-points): 87 s on 4 vCPUs (Intel Xeon).", "r²SCAN single point (8 atoms, 864 k-points): 48 s on 4 vCPUs (AMD EPYC).", "Together these used 17 vCPU-minutes."]}}